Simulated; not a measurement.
{"material": "amorphous AlTaO₄ on GaAs", "family": "amorphous insulators on silicon, germanium and other cubic channels", "design": {"channel": "GaAs", "host": "Al", "guest": "Ta", "share": 0.5, "nitrogen": 0}, "what": "one periodic stack of amorphous AlTaO₄ and GaAs(001), with two interfaces", "formula": "Al23Ga48Ta23As40O104", "method": "A stack is periodic, with two abrupt interfaces on GaAs(001), and has no native oxide, interlayer, hydrogen or fixed charge. Both of the channel's faces end in Ga. The insulator has just enough extra anions to take the electrons of the faces' cut bonds. The insulator was melted and quenched between the faces by the learned potential PET-MAD, with every mass set to 25 u, under restraints that keep the channel whole, its back bonds free of anions, the anions apart and the film unpolarised. Then r²SCAN relaxed it for up to about eight steps at one k-point, with the channel's inner planes held, and lined up the two sides by the potentials at their atoms. The insulator's edges are medians over 6 cells of the glass alone, which PET-MAD quenched and r²SCAN relaxed. They are from PBE0 with 1/ε∞ of exact exchange, in one snapshot of PET-MAD's zero-point and 300 K vibrations. The channel's edges are HSE06's at r²SCAN's lattice, with the valence edge raised as spin–orbit coupling raises r²SCAN's. The code is our DFT code, but for the channel's lattice and spin–orbit shift and the glass's ε∞, which are VASP's.", "check_against_measurements": {"summary": "This method failed its check, against internal photoemission from one group on 12 channels and photoemission from seven groups on silicon. Between channels, a change in the insulator's conduction edge over the channel's valence edge was 0.68 eV off (root mean square), where 0.5 was allowed and predicting no change gives 0.70. A change of insulator was 0.69 eV off for electrons, against 0.64, and 0.87 for holes, against 0.92. Without silica, both were about twice as far off as predicting no change. Against internal photoemission, the conduction edges of insulators other than silica lay 0.5 eV too low on silicon, on average, and 0.5 eV too high on germanium. Barriers for holes were 0.7 eV too high on average, and Al₂O₃'s and HfO₂'s on silicon 0.9 to 2.3 eV too high. Nine of the alloy channels weren't compared, SiGe among them. The channel's gap, which the barrier for electrons subtracts, is unchecked, as are the density, the permittivity and the bonds.", "properties": {}}, "caveats": ["The potential feels no long-range field, and it sets where the ions near the interface end up, and so the interface's dipole. Melting eight pairs again in r²SCAN moved their mean barriers by up to 0.7 eV, and the standard errors leave that out.", "A stack has a gap if r²SCAN gives it over 0.3 eV at its one k-point. The others are averaged in, and the mean is unsound if they are the majority.", "By our own rule, a cell is partly crystallised if its cations' strongest Bragg peak is over half a perfect crystal's. Glassy ones have 0.15 to 0.4 of it, and some lie between.", "The hybrid's gaps of these glasses can miss those of real films by about 2 eV either way. Silica's is 9.9 eV against a measured 8.9 (Afanas'ev and Stesmans, 2000)."], "against_photoemission": "This very pair wasn't compared. In the check's Al₂O₃ on GaAs, the insulator's conduction edge over the channel's valence edge is 0.12 eV below one group's measured value, and the barrier for holes is 1.19 eV above what follows from that group's gap of the insulator. In the check's AlLaO₃ on GaAs, the insulator's conduction edge over the channel's valence edge is 0.48 eV above one group's measured value, and the barrier for holes is 0.13 eV below what follows from that group's gap of the insulator. This design may miss by another amount.", "this_stack": {"electron_barrier_ev": 1.854, "hole_barrier_ev": 3.277, "r2scan_gap_at_one_k_point_ev": 1.711}, "mean_of_all_stacks": {"electron_barrier_ev": 1.61, "hole_barrier_ev": 3.52, "percent_with_a_gap": 100.0}, "partly_crystallised": false, "strongest_bragg_peak_of_the_cations": 0.22, "mean_atom_of_the_channel_faces": {"bonds_to_insulator_anions": 2.125, "bonds_to_insulator_cations": 0.062, "bonds_along_the_face": 0.0, "share_with_under_four_bonds": 0.0}, "largest_force_left_ev_angstrom": 0.269, "quench_ps": 14.1, "structure_from_learned_potential": {"lattice_angstrom": [[11.336, 0.0, 0.0], [0.0, 11.336, 0.0], [0.0, 0.0, 33.79]], "sites_fractional": [["Ga", 0.0206, 0.0317, 0.4245], ["Ga", 0.2268, 0.249, 0.4158], ["Ga", 0.0497, 0.5499, 0.4209], ["Ga", 0.2564, 0.7605, 0.4178], ["Ga", 0.5019, 0.0071, 0.4199], ["Ga", 0.7257, 0.2482, 0.4155], ["Ga", 0.5539, 0.5322, 0.4127], ["Ga", 0.7447, 0.736, 0.4217], ["As", 0.1284, 0.3938, 0.3766], ["As", 0.3732, 0.131, 0.379], ["As", 0.1239, 0.8884, 0.3796], ["As", 0.3921, 0.6387, 0.3775], ["As", 0.632, 0.3819, 0.3708], ["As", 0.8778, 0.1333, 0.3811], ["As", 0.6267, 0.8746, 0.3801], ["As", 0.8895, 0.638, 0.3789], ["Ga", 0.0017, 0.2565, 0.3366], ["Ga", 0.2508, 0.0032, 0.3363], ["Ga", 0.0055, 0.7623, 0.3357], ["Ga", 0.2638, 0.5084, 0.3359], ["Ga", 0.4977, 0.2521, 0.3347], ["Ga", 0.7553, 0.0028, 0.3377], ["Ga", 0.5053, 0.7584, 0.3341], ["Ga", 0.7636, 0.5108, 0.3346], ["As", 0.125, 0.125, 0.2936], ["As", 0.375, 0.375, 0.2936], ["As", 0.125, 0.625, 0.2936], ["As", 0.375, 0.875, 0.2936], ["As", 0.625, 0.125, 0.2936], ["As", 0.875, 0.375, 0.2936], ["As", 0.625, 0.625, 0.2936], ["As", 0.875, 0.875, 0.2936], ["Ga", 0.0, 0.0, 0.2516], ["Ga", 0.25, 0.25, 0.2516], ["Ga", 0.0, 0.5, 0.2516], ["Ga", 0.25, 0.75, 0.2516], ["Ga", 0.5, 0.0, 0.2516], ["Ga", 0.75, 0.25, 0.2516], ["Ga", 0.5, 0.5, 0.2516], ["Ga", 0.75, 0.75, 0.2516], ["As", 0.125, 0.375, 0.2097], ["As", 0.375, 0.125, 0.2097], ["As", 0.125, 0.875, 0.2097], ["As", 0.375, 0.625, 0.2097], ["As", 0.625, 0.375, 0.2097], ["As", 0.875, 0.125, 0.2097], ["As", 0.625, 0.875, 0.2097], ["As", 0.875, 0.625, 0.2097], ["Ga", 0.0, 0.25, 0.1677], ["Ga", 0.25, 0.0, 0.1677], ["Ga", 0.0, 0.75, 0.1677], ["Ga", 0.25, 0.5, 0.1677], ["Ga", 0.5, 0.25, 0.1677], ["Ga", 0.75, 0.0, 0.1677], ["Ga", 0.5, 0.75, 0.1677], ["Ga", 0.75, 0.5, 0.1677], ["As", 0.125, 0.125, 0.1258], ["As", 0.375, 0.375, 0.1258], ["As", 0.125, 0.625, 0.1258], ["As", 0.375, 0.875, 0.1258], ["As", 0.625, 0.125, 0.1258], ["As", 0.875, 0.375, 0.1258], ["As", 0.625, 0.625, 0.1258], ["As", 0.875, 0.875, 0.1258], ["Ga", 0.0005, 0.9922, 0.0825], ["Ga", 0.2558, 0.2471, 0.0847], ["Ga", 1.0, 0.4989, 0.0826], ["Ga", 0.2485, 0.7454, 0.0834], ["Ga", 0.5046, 0.9955, 0.0844], ["Ga", 0.7573, 0.2468, 0.0849], ["Ga", 0.4954, 0.502, 0.0833], ["Ga", 0.7522, 0.7488, 0.0821], ["As", 0.1258, 0.3607, 0.043], ["As", 0.3828, 0.1219, 0.045], ["As", 0.1238, 0.8611, 0.0404], ["As", 0.3597, 0.6152, 0.0372], ["As", 0.6266, 0.3716, 0.0474], ["As", 0.8805, 0.1225, 0.0411], ["As", 0.623, 0.8747, 0.0378], ["As", 0.8883, 0.6359, 0.0401], ["Ga", 0.0441, 0.1996, 0.9999], ["Ga", 0.2519, 0.0001, 0.0057], ["Ga", 0.0552, 0.7114, 0.9882], ["Ga", 0.2178, 0.4857, 0.9932], ["Ga", 0.529, 0.2283, 0.0055], ["Ga", 0.7307, 0.0344, 0.9992], ["Ga", 0.449, 0.7857, 0.0039], ["Ga", 0.7551, 0.4968, 0.011], ["O", 0.5887, 0.5545, 0.8879], ["O", 0.9802, 0.3887, 0.5923], ["Al", 0.136, 0.0932, 0.7814], ["Ta", 0.9668, 0.708, 0.5416], ["Al", 0.6038, 0.6169, 0.7218], ["O", 0.8988, 0.6455, 0.4967], ["O", 0.3072, 0.5889, 0.7929], ["Al", 0.657, 0.1583, 0.5986], ["O", 0.683, 0.3344, 0.6858], ["Al", 0.0896, 0.2787, 0.5789], ["Ta", 0.5048, 0.9107, 0.8273], ["O", 0.907, 0.8736, 0.7018], ["O", 0.2833, 0.3607, 0.8149], ["O", 0.689, 0.5879, 0.4449], ["Ta", 0.7273, 0.3417, 0.7364], ["O", 0.7124, 0.7688, 0.9193], ["O", 0.5646, 0.2662, 0.6174], ["O", 0.1937, 0.728, 0.8851], ["O", 0.3112, 0.1361, 0.6181], ["Al", 0.3478, 0.0119, 0.718], ["O", 0.1153, 0.4291, 0.7309], ["Al", 0.3381, 0.2377, 0.7295], ["Ta", 0.8122, 0.4858, 0.4781], ["O", 0.1917, 0.7729, 0.8037], ["O", 0.847, 0.406, 0.9791], ["O", 0.4483, 0.3236, 0.971], ["Al", 0.378, 0.452, 0.7887], ["O", 0.1912, 0.0434, 0.8298], ["Ta", 0.2705, 0.8096, 0.5682], ["O", 0.581, 0.0303, 0.6162], ["O", 0.7582, 0.0884, 0.4908], ["O", 0.6673, 0.9848, 0.7114], ["O", 0.4762, 0.6693, 0.7429], ["O", 0.6713, 0.2037, 0.7595], ["O", 0.7073, 0.8416, 0.6321], ["O", 0.2458, 0.2464, 0.6892], ["O", 0.9035, 0.6166, 0.5805], ["O", 0.7435, 0.4519, 0.6176], ["O", 0.0611, 0.5416, 0.9731], ["O", 0.3524, 0.8966, 0.9755], ["O", 0.4468, 0.4766, 0.4488], ["Al", 0.6626, 0.5255, 0.8055], ["O", 0.6609, 0.876, 0.8406], ["Al", 0.4528, 0.6039, 0.5701], ["O", 0.295, 0.5904, 0.7073], ["O", 0.0795, 0.5539, 0.6608], ["O", 0.8957, 0.6641, 0.8551], ["Ta", 0.3514, 0.2965, 0.9286], ["O", 0.12, 0.2509, 0.5313], ["O", 0.8856, 0.342, 0.7392], ["Al", 0.2987, 0.2802, 0.6426], ["O", 0.1311, 0.0062, 0.6712], ["O", 0.6244, 0.1318, 0.9785], ["Ta", 0.1363, 0.338, 0.8384], ["O", 0.8031, 0.1852, 0.6059], ["O", 0.6699, 0.5002, 0.753], ["O", 0.353, 0.8813, 0.4387], ["O", 0.958, 0.4604, 0.4558], ["Al", 0.4249, 0.023, 0.6259], ["O", 0.1295, 0.7023, 0.7364], ["O", 0.8788, 0.8939, 0.8694], ["O", 0.2141, 0.2381, 0.8798], ["O", 0.9099, 0.8621, 0.5427], ["O", 0.0148, 0.2707, 0.9521], ["Ta", 0.8108, 0.7828, 0.8281], ["O", 0.8577, 0.5042, 0.9089], ["O", 0.9893, 0.3093, 0.6663], ["O", 0.269, 0.3039, 0.4696], ["Al", 0.5888, 0.083, 0.743], ["O", 0.7811, 0.4457, 0.8262], ["O", 0.1298, 0.7265, 0.5471], ["Al", 0.028, 0.3114, 0.7184], ["O", 0.538, 0.9928, 0.7823], ["O", 0.6111, 0.1482, 0.5485], ["Ta", 0.2716, 0.0721, 0.877], ["Ta", 0.396, 0.3986, 0.4914], ["O", 0.701, 0.6728, 0.8086], ["Al", 0.182, 0.1789, 0.4928], ["Al", 0.4005, 0.4795, 0.6968], ["Ta", 0.8218, 0.9356, 0.4999], ["O", 0.0719, 0.956, 0.7591], ["O", 0.5123, 0.2881, 0.4975], ["O", 0.2683, 0.1128, 0.7535], ["Al", 0.1717, 0.0553, 0.623], ["O", 0.4228, 0.03, 0.8559], ["O", 0.1873, 0.3505, 0.6139], ["Ta", 0.2987, 0.7008, 0.8433], ["O", 0.4576, 0.7179, 0.9485], ["Al", 0.0702, 0.8031, 0.7724], ["Ta", 0.6014, 0.868, 0.5864], ["Ta", 0.5925, 0.4149, 0.6369], ["Ta", 0.0097, 0.0172, 0.7059], ["O", 0.0429, 0.1598, 0.7349], ["Al", 0.8489, 0.468, 0.5811], ["O", 0.2389, 0.4112, 0.9453], ["O", 0.4276, 0.904, 0.5893], ["O", 0.4589, 0.1351, 0.7217], ["O", 0.5606, 0.7191, 0.5683], ["O", 0.6868, 0.9198, 0.5437], ["Ta", 0.9697, 0.4243, 0.9441], ["O", 0.6071, 0.149, 0.4342], ["O", 0.8139, 0.9819, 0.9537], ["O", 0.3317, 0.6759, 0.5912], ["O", 0.0762, 0.2242, 0.8072], ["O", 0.9177, 0.8005, 0.7879], ["O", 0.3979, 0.514, 0.5299], ["O", 0.0542, 0.1508, 0.6084], ["O", 0.1171, 0.154, 0.444], ["Ta", 0.8528, 0.8585, 0.9225], ["O", 0.4044, 0.7981, 0.8781], ["O", 0.2201, 0.9458, 0.9095], ["Al", 0.1348, 0.5647, 0.7082], ["O", 0.4494, 0.341, 0.8874], ["O", 0.3972, 0.3847, 0.7415], ["Ta", 0.316, 0.7152, 0.7515], ["O", 0.754, 0.8306, 0.466], ["O", 0.8937, 0.0884, 0.6751], ["O", 0.8041, 0.4476, 0.5311], ["O", 0.4068, 0.3828, 0.6568], ["O", 0.19, 0.9294, 0.5948], ["O", 0.9688, 0.7745, 0.9465], ["O", 0.5184, 0.4685, 0.8149], ["O", 0.3488, 0.5587, 0.8668], ["O", 0.1495, 0.0955, 0.9815], ["Ta", 0.2931, 0.8031, 0.9266], ["O", 0.9566, 0.9702, 0.4702], ["O", 0.3509, 0.1327, 0.9263], ["Al", 0.9214, 0.1918, 0.6369], ["O", 0.1591, 0.6494, 0.4407], ["Ta", 0.9123, 0.4973, 0.8551], ["O", 0.4168, 0.7848, 0.8055], ["O", 0.5191, 0.5013, 0.5987], ["O", 0.27, 0.0611, 0.5005], ["O", 0.2069, 0.7146, 0.9625], ["O", 0.7443, 0.345, 0.4596], ["Al", 0.4741, 0.4737, 0.8657], ["Al", 0.352, 0.9437, 0.4864], ["O", 0.3212, 0.8725, 0.7385], ["O", 0.4993, 0.0088, 0.48], ["O", 0.6556, 0.5748, 0.9735], ["O", 0.0463, 0.4781, 0.8208], ["Al", 0.0618, 0.4225, 0.6379], ["O", 0.0217, 0.386, 0.8845], ["O", 0.7016, 0.7283, 0.7086], ["Ta", 0.5979, 0.1381, 0.4951], ["Ta", 0.6008, 0.6518, 0.9312], ["Ta", 0.7486, 0.8671, 0.686], ["O", 0.3403, 0.8279, 0.5193], ["O", 0.5462, 0.53, 0.6839], ["O", 0.3816, 0.972, 0.6706]]}, "structure_after_r2scan": {"lattice_angstrom": [[11.336, 0.0, 0.0], [0.0, 11.336, 0.0], [0.0, 0.0, 33.79]], "sites_fractional": [["Ga", 0.0135, 0.0214, 0.4242], ["Ga", 0.2212, 0.2396, 0.416], ["Ga", 0.0439, 0.5445, 0.4215], ["Ga", 0.2527, 0.7529, 0.4169], ["Ga", 0.4919, 0.9927, 0.4201], ["Ga", 0.7199, 0.2359, 0.4153], ["Ga", 0.5474, 0.524, 0.413], ["Ga", 0.7382, 0.7282, 0.4219], ["As", 0.1255, 0.3885, 0.3775], ["As", 0.3707, 0.1263, 0.3796], ["As", 0.1217, 0.8836, 0.3793], ["As", 0.3898, 0.6331, 0.3772], ["As", 0.6291, 0.3753, 0.3712], ["As", 0.875, 0.1275, 0.3808], ["As", 0.6237, 0.8688, 0.3799], ["As", 0.8862, 0.6346, 0.3793], ["Ga", 0.9995, 0.2535, 0.3367], ["Ga", 0.2488, 0.0008, 0.3362], ["Ga", 0.003, 0.7586, 0.3356], ["Ga", 0.2598, 0.504, 0.3361], ["Ga", 0.4944, 0.2485, 0.3348], ["Ga", 0.7522, 0.9992, 0.3375], ["Ga", 0.503, 0.755, 0.3338], ["Ga", 0.7605, 0.5072, 0.3351], ["As", 0.125, 0.125, 0.2936], ["As", 0.375, 0.375, 0.2936], ["As", 0.125, 0.625, 0.2936], ["As", 0.375, 0.875, 0.2936], ["As", 0.625, 0.125, 0.2936], ["As", 0.875, 0.375, 0.2936], ["As", 0.625, 0.625, 0.2936], ["As", 0.875, 0.875, 0.2936], ["Ga", 0.0, 0.0, 0.2516], ["Ga", 0.25, 0.25, 0.2516], ["Ga", 0.0, 0.5, 0.2516], ["Ga", 0.25, 0.75, 0.2516], ["Ga", 0.5, 0.0, 0.2516], ["Ga", 0.75, 0.25, 0.2516], ["Ga", 0.5, 0.5, 0.2516], ["Ga", 0.75, 0.75, 0.2516], ["As", 0.125, 0.375, 0.2097], ["As", 0.375, 0.125, 0.2097], ["As", 0.125, 0.875, 0.2097], ["As", 0.375, 0.625, 0.2097], ["As", 0.625, 0.375, 0.2097], ["As", 0.875, 0.125, 0.2097], ["As", 0.625, 0.875, 0.2097], ["As", 0.875, 0.625, 0.2097], ["Ga", 0.0, 0.25, 0.1677], ["Ga", 0.25, 0.0, 0.1677], ["Ga", 0.0, 0.75, 0.1677], ["Ga", 0.25, 0.5, 0.1677], ["Ga", 0.5, 0.25, 0.1677], ["Ga", 0.75, 0.0, 0.1677], ["Ga", 0.5, 0.75, 0.1677], ["Ga", 0.75, 0.5, 0.1677], ["As", 0.125, 0.125, 0.1258], ["As", 0.375, 0.375, 0.1258], ["As", 0.125, 0.625, 0.1258], ["As", 0.375, 0.875, 0.1258], ["As", 0.625, 0.125, 0.1258], ["As", 0.875, 0.375, 0.1258], ["As", 0.625, 0.625, 0.1258], ["As", 0.875, 0.875, 0.1258], ["Ga", 0.001, 0.9928, 0.0826], ["Ga", 0.2562, 0.2446, 0.0855], ["Ga", 0.9993, 0.4981, 0.0838], ["Ga", 0.2448, 0.7498, 0.0815], ["Ga", 0.5075, 0.9909, 0.0851], ["Ga", 0.7574, 0.2459, 0.0834], ["Ga", 0.4955, 0.5019, 0.0826], ["Ga", 0.7501, 0.7507, 0.0823], ["As", 0.1189, 0.3539, 0.045], ["As", 0.3826, 0.1158, 0.0473], ["As", 0.1196, 0.8705, 0.0374], ["As", 0.3556, 0.6118, 0.0355], ["As", 0.6245, 0.371, 0.0453], ["As", 0.8797, 0.1152, 0.0387], ["As", 0.6207, 0.8716, 0.0364], ["As", 0.8861, 0.6346, 0.042], ["Ga", 0.0473, 0.1954, 0.9988], ["Ga", 0.2597, 0.0042, 0.0022], ["Ga", 0.0353, 0.7063, 0.9897], ["Ga", 0.2057, 0.4775, 0.9953], ["Ga", 0.518, 0.2264, 0.0063], ["Ga", 0.7218, 0.0318, 0.9967], ["Ga", 0.4462, 0.7816, 0.0019], ["Ga", 0.7604, 0.4935, 0.0102], ["O", 0.5791, 0.4975, 0.8969], ["O", 0.9628, 0.3671, 0.5912], ["Al", 0.1261, 0.0579, 0.7783], ["Ta", 0.9546, 0.6926, 0.5419], ["Al", 0.5908, 0.5742, 0.7274], ["O", 0.8885, 0.6363, 0.4961], ["O", 0.2841, 0.5573, 0.797], ["Al", 0.6378, 0.1346, 0.599], ["O", 0.6761, 0.3056, 0.6856], ["Al", 0.0739, 0.2582, 0.5782], ["Ta", 0.4834, 0.8878, 0.8205], ["O", 0.8865, 0.8415, 0.6998], ["O", 0.2743, 0.3384, 0.8198], ["O", 0.6836, 0.5786, 0.4446], ["Ta", 0.7207, 0.3046, 0.7364], ["O", 0.6912, 0.7365, 0.9126], ["O", 0.5458, 0.2417, 0.6188], ["O", 0.1918, 0.7022, 0.887], ["O", 0.2958, 0.1117, 0.6218], ["Al", 0.35, 0.9728, 0.721], ["O", 0.0932, 0.4018, 0.7308], ["Al", 0.3223, 0.2071, 0.727], ["Ta", 0.8048, 0.476, 0.4768], ["O", 0.1747, 0.7441, 0.8021], ["O", 0.8674, 0.4072, 0.9833], ["O", 0.4009, 0.298, 0.9762], ["Al", 0.3691, 0.4261, 0.7907], ["O", 0.1857, 0.0056, 0.8261], ["Ta", 0.2586, 0.7916, 0.5658], ["O", 0.566, 0.0053, 0.617], ["O", 0.7519, 0.0765, 0.4955], ["O", 0.6553, 0.9572, 0.7093], ["O", 0.4466, 0.5783, 0.7463], ["O", 0.6591, 0.1679, 0.7589], ["O", 0.6849, 0.8073, 0.6338], ["O", 0.2152, 0.2259, 0.6906], ["O", 0.8918, 0.5991, 0.5808], ["O", 0.7248, 0.4298, 0.6156], ["O", 0.0634, 0.5441, 0.9749], ["O", 0.3553, 0.8932, 0.9733], ["O", 0.4407, 0.4704, 0.4497], ["Al", 0.6501, 0.483, 0.8102], ["O", 0.6425, 0.8573, 0.8293], ["Al", 0.4358, 0.5815, 0.5723], ["O", 0.2711, 0.5606, 0.7062], ["O", 0.0534, 0.5292, 0.6604], ["O", 0.8866, 0.6335, 0.8511], ["Ta", 0.3021, 0.2517, 0.9361], ["O", 0.107, 0.2323, 0.5308], ["O", 0.8781, 0.2973, 0.7387], ["Al", 0.2804, 0.2597, 0.6452], ["O", 0.1107, 0.9721, 0.6675], ["O", 0.6176, 0.1361, 0.9788], ["Ta", 0.1239, 0.3042, 0.8376], ["O", 0.7845, 0.1593, 0.606], ["O", 0.6631, 0.4593, 0.7573], ["O", 0.3506, 0.8751, 0.4375], ["O", 0.9531, 0.4527, 0.4561], ["Al", 0.4102, 0.9973, 0.6277], ["O", 0.1079, 0.667, 0.7375], ["O", 0.855, 0.8618, 0.8671], ["O", 0.1898, 0.1934, 0.8792], ["O", 0.9005, 0.8483, 0.5435], ["O", 0.9873, 0.2422, 0.9513], ["Ta", 0.791, 0.7519, 0.8264], ["O", 0.8739, 0.4868, 0.9116], ["O", 0.9732, 0.2829, 0.665], ["O", 0.2649, 0.2882, 0.4706], ["Al", 0.5728, 0.0571, 0.7385], ["O", 0.7678, 0.4089, 0.833], ["O", 0.118, 0.7085, 0.5449], ["Al", 0.0234, 0.2752, 0.7161], ["O", 0.4954, 0.9568, 0.77], ["O", 0.5888, 0.1273, 0.5492], ["Ta", 0.2697, 0.0432, 0.8721], ["Ta", 0.3918, 0.385, 0.4909], ["O", 0.6798, 0.6332, 0.8132], ["Al", 0.1742, 0.1644, 0.4924], ["Al", 0.3939, 0.4589, 0.7034], ["Ta", 0.8149, 0.9225, 0.5004], ["O", 0.0568, 0.9215, 0.7574], ["O", 0.513, 0.2795, 0.4966], ["O", 0.2614, 0.0751, 0.7512], ["Al", 0.1547, 0.0328, 0.6213], ["O", 0.422, 0.0245, 0.8459], ["O", 0.1706, 0.3271, 0.6145], ["Ta", 0.2905, 0.6827, 0.8425], ["O", 0.442, 0.7031, 0.9446], ["Al", 0.0492, 0.7718, 0.772], ["Ta", 0.586, 0.8442, 0.5868], ["Ta", 0.5783, 0.3903, 0.6382], ["Ta", 0.9932, 0.9833, 0.7036], ["O", 0.0352, 0.1233, 0.7333], ["Al", 0.8336, 0.4521, 0.5801], ["O", 0.1815, 0.3771, 0.9497], ["O", 0.4115, 0.883, 0.5892], ["O", 0.4466, 0.1149, 0.7165], ["O", 0.5443, 0.6948, 0.5692], ["O", 0.675, 0.8963, 0.5454], ["Ta", 0.9873, 0.4052, 0.9454], ["O", 0.606, 0.1331, 0.4348], ["O", 0.7807, 0.9631, 0.9496], ["O", 0.3136, 0.6581, 0.5905], ["O", 0.0717, 0.1888, 0.805], ["O", 0.8958, 0.7683, 0.7855], ["O", 0.3874, 0.4912, 0.532], ["O", 0.0375, 0.1288, 0.607], ["O", 0.1117, 0.1426, 0.4434], ["Ta", 0.8248, 0.8361, 0.9209], ["O", 0.3833, 0.8101, 0.8701], ["O", 0.2048, 0.9314, 0.9086], ["Al", 0.1128, 0.5336, 0.707], ["O", 0.385, 0.3319, 0.8968], ["O", 0.3765, 0.35, 0.7446], ["Ta", 0.2878, 0.6745, 0.7522], ["O", 0.74, 0.8233, 0.4662], ["O", 0.8816, 0.0651, 0.675], ["O", 0.7903, 0.4385, 0.53], ["O", 0.3913, 0.3551, 0.6633], ["O", 0.175, 0.9111, 0.5914], ["O", 0.9395, 0.7608, 0.9483], ["O", 0.5053, 0.4276, 0.8203], ["O", 0.3689, 0.5622, 0.8684], ["O", 0.1882, 0.1335, 0.9771], ["Ta", 0.2804, 0.7934, 0.9264], ["O", 0.9466, 0.957, 0.4693], ["O", 0.3561, 0.1026, 0.9199], ["Al", 0.9047, 0.1665, 0.636], ["O", 0.1543, 0.6445, 0.4406], ["Ta", 0.9052, 0.4686, 0.8563], ["O", 0.4047, 0.7493, 0.8003], ["O", 0.4936, 0.4812, 0.6039], ["O", 0.2583, 0.0438, 0.501], ["O", 0.1847, 0.7343, 0.9642], ["O", 0.7418, 0.3335, 0.4587], ["Al", 0.4566, 0.4385, 0.8712], ["Al", 0.3455, 0.9309, 0.4862], ["O", 0.3085, 0.8254, 0.735], ["O", 0.4906, 0.9984, 0.4804], ["O", 0.6489, 0.5749, 0.9769], ["O", 0.0286, 0.4384, 0.8187], ["Al", 0.0421, 0.3983, 0.6371], ["O", 0.0241, 0.3607, 0.8846], ["O", 0.6727, 0.6988, 0.7156], ["Ta", 0.591, 0.1258, 0.4953], ["Ta", 0.584, 0.6225, 0.9314], ["Ta", 0.7262, 0.8283, 0.6875], ["O", 0.3316, 0.8103, 0.5174], ["O", 0.5427, 0.4984, 0.6857], ["O", 0.3778, 0.9378, 0.6724]]}, "definitions": "The barrier for holes is the channel's valence edge less the insulator's, and that for electrons is the insulator's conduction edge less the channel's. By our own rule, the glass's valence edge passes over one filled level for every 20 anions, which in oxides usually puts it 0.2 to 0.7 eV under the highest, and with nitrogen can put it further. Its conduction edge passes over up to as many empty levels that are spread over fewer than ten atoms.", "run_times": ["r²SCAN and HSE06 on the channel's crystal in our DFT code (8 atoms): 46 s on 16 vCPUs (Intel Xeon).", "melt, quench and vibrations of the glass with PET-MAD, 6 runs (108 atoms): 1,697 to 1,790 s each on 4 vCPUs (AMD EPYC).", "r²SCAN relaxation of the glass in our DFT code, 6 runs (108 atoms): 125 to 575 s each on 16 vCPUs (AMD EPYC).", "levels of the glass in our DFT code, once with HSE06 and twice with dielectric-dependent PBE0, 6 runs (108 atoms): 189 to 618 s each on 16 vCPUs (AMD EPYC, Intel Xeon).", "melt and quench of the insulator on the channel with PET-MAD, 10 runs (238 atoms): 614 to 1,431 s each on 16 vCPUs (AMD EPYC, Intel Xeon).", "r²SCAN relaxation of the stack in our DFT code, 10 runs (238 atoms): 242 to 661 s each on 16 vCPUs (AMD EPYC, Intel Xeon)."]}